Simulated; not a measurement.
{"formula": "Au2Zn3Al", "space_group": "Cmcm", "property": "plasma frequency and Fermi velocity", "method": {"name": "r²SCAN", "program": "The DFT code and BoltzTraP2 26.3.1", "known_error": "In our tests on 28 metals, its plasma frequencies missed the measured ones by 13% in the median and were mostly too high, most of all in the magnets Fe and FeSn, at 1.7 and 2.6 times the measured."}, "notes": ["BoltzTraP2 interpolated the bands from 1160 irreducible k-points. The sums over the Fermi surface are at 300 K, without spin–orbit coupling. The plasma frequency is Drude's, unscreened. All electrons are taken to have one mean free path λ, which isn't calculated. Correlations that make electrons heavier are left out."], "values": {"plasma_frequency_eV": 5.31, "rms_fermi_velocity_1e5_m_per_s": 9.66, "resistivity_times_mean_free_path_1e-16_ohm_m2": 17.9, "lowest_plasma_frequency_eV": 3.88, "highest_plasma_frequency_eV": 7.38, "resistivity_times_mean_free_path_along_best_axis_1e-16_ohm_m2": 9.82, "resistivity_times_mean_free_path_along_worst_axis_1e-16_ohm_m2": 30.6}, "structure": {"cell": {"a": 12.991, "b": 7.455, "c": 4.411}, "sites": [["Au", "8g", 0.113, 0.1347, 0.25], ["Zn", "4c", 0, 0.4298, 0.25], ["Zn", "8g", 0.2209, 0.8256, 0.25], ["Al", "4c", 0, 0.7889, 0.25]], "relaxed_in": "r²SCAN", "starting_structure": "a calculated one from the Alexandria database"}, "ground_state": {"method": "r²SCAN", "program": "dft", "energy_above_hull_meV_per_atom": 108, "magnetic_order": "none"}, "notes_on_the_results": {"notes": ["The plasma frequency is 7.38 eV along c, 3.91 along b and 3.88 along a, with a root mean square of 5.31. On their own k-mesh, these sums have 0.21 states per eV and atom at the Fermi level.", "The resistivity times λ is 9.82 × 10⁻¹⁶ Ω m² along c, 30.1 along b and 30.6 along a, with a harmonic mean of 17.9."]}, "run_times": {"this_property": ["r²SCAN single point with band energies, 7 runs (12 atoms, 224 k-points): from 11 s (bands at 70 k-points) to 32 s (bands at 1,160 k-points) on 16 vCPUs (AMD EPYC), summing to 2.4 min.", "BoltzTraP2, band interpolation and Boltzmann transport, 4 runs (12 atoms): from 11 s (5 bands, 70 irreducible k-points) to 24 s (6 bands, 1,160 irreducible k-points) on 4 vCPUs (AMD EPYC), summing to 68 s.", "Together these used 42 vCPU-minutes."]}}